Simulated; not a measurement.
{"formula": "Ba3Er2P4S16", "space_group": "Pbcn", "property": "relaxed structure and ground state", "method": {"name": "r²SCAN+rVV10", "program": "our DFT code", "in_general": "The crystal is relaxed with density functional theory in our DFT code, a plane-wave PAW code, using r²SCAN+rVV10, with spin. That is r²SCAN, a meta-GGA functional, with the nonlocal rVV10 term for dispersion forces. DFT starts from a learned potential's guess (PET-MAD or PET-OMat) where that lies near the starting structure, and from the starting structure too where the guess goes far. A few collinear magnetic orders are tried wherever a moment survives, and the relaxation keeps the starting symmetry unless such an order lowers it. All this is at 0 K, for perfectly ordered crystals, without zero-point energy, spin–orbit coupling or a Hubbard U.", "caveats": ["Holding 4f in the core leaves false steps in formation energy. Beyond La's own error against measurement, our sesquioxides in plain r²SCAN are bound too weakly by 0.4 eV for each Pr, 0.25 for Nd and 0.1 for Sm, and too strongly by up to 0.1 for Tb to Er and 0.2 for Tm.", "The steps are smaller in alloys. The energy above competing phases mostly cancels these steps. A frozen 4f shell overstates the lanthanides' contraction. In our r²SCAN tests against measured cells, insulators' volumes were typically 2% too large with Pr or Nd and 1 to 2% too small with Dy to Tm, against 0.5% too large with Y, La or Lu.", "Our PAW files hold the 4f electrons of Er in the core, as those of a trivalent ion, so its 4f moments and levels are left out unless a method treats that shell by name."]}, "notes": ["Er is calculated as trivalent, with its 4f electrons held in the core, so their moment and levels are left out. Its PAW file is pslibrary's, regenerated by Quantum ESPRESSO 7.5's atomic code with an added f projector that was set by agreement with VASP.", "Holding 4f in the core leaves false steps in formation energy. Beyond La's own error against measurement, our sesquioxides in plain r²SCAN are bound too weakly by 0.4 eV for each Pr, 0.25 for Nd and 0.1 for Sm, and too strongly by up to 0.1 for Tb to Er and 0.2 for Tm. Gd's and Lu's, with 4f in the valence, are 0.15 and 0.2 too weak on that scale. The steps are smaller in alloys. The energy above competing phases mostly cancels these steps. A frozen 4f shell overstates the lanthanides' contraction. In our r²SCAN tests against measured cells, insulators' volumes were typically 2% too large with Pr or Nd and 1 to 2% too small with Dy to Tm, against 0.5% too large with Y, La or Lu."], "values": {"volume_Å3_per_atom": 24.48, "density_g_per_cm3": 3.75, "band_gap_eV": 2.69, "least_direct_gap_eV": 2.7, "magnetic_order_without_4f_moments": "none"}, "structure": {"cell": {"a": 19.067, "b": 10.221, "c": 12.559}, "sites": [["Ba", "4c", 0, 0.1187, 0.25], ["Ba", "8d", 0.2276, 0.213, 0.6127], ["Er", "8d", 0.0735, 0.3713, 0.8876], ["P", "8d", 0.1026, 0.4951, 0.1398], ["P", "8d", 0.1308, 0.0607, 0.9526], ["S", "8d", 0.0153, 0.3874, 0.0986], ["S", "8d", 0.0312, 0.1198, 0.9157], ["S", "8d", 0.0685, 0.3187, 0.6703], ["S", "8d", 0.1466, 0.0681, 0.1152], ["S", "8d", 0.1499, 0.1195, 0.3951], ["S", "8d", 0.1522, 0.4335, 0.2709], ["S", "8d", 0.1681, 0.4955, 0.5132], ["S", "8d", 0.192, 0.2079, 0.8866]], "relaxed_in": "r²SCAN+rVV10", "starting_structure": "a measured one from the Crystallography Open Database", "before_relaxation": {"space_group": "Pbcn", "cell": {"a": 19.078, "b": 10.241, "c": 12.568}, "sites": [["Ba", "4c", 0, 0.1194, 0.25], ["Ba", "8d", 0.2274, 0.2111, 0.6118], ["Er", "8d", 0.0734, 0.3715, 0.8872], ["P", "8d", 0.1023, 0.4947, 0.1401], ["P", "8d", 0.1311, 0.062, 0.9516], ["S", "8d", 0.0155, 0.3874, 0.0987], ["S", "8d", 0.0315, 0.1196, 0.9151], ["S", "8d", 0.0689, 0.3196, 0.6696], ["S", "8d", 0.1469, 0.0697, 0.1135], ["S", "8d", 0.15, 0.1176, 0.3943], ["S", "8d", 0.1518, 0.4326, 0.2702], ["S", "8d", 0.1676, 0.4948, 0.5137], ["S", "8d", 0.192, 0.2083, 0.8853]]}}, "measured": ["The calculation began from the structure of COD 4000671 (Klawitter et al., Chemistry of Materials, 2005, doi:10.1021/cm051860n)."], "notes_on_the_results": {"notes": ["Relaxed Ba₃Er₂P₄S₁₆: space group Pbcn, 100 atoms in the primitive cell, 24.48 Å³ per atom, 3.75 g/cm³", "Neighbours: Ba1 has 8 S at 3.26 to 3.39 Å [distorted BaS₈ cube]. Ba2 has 9 S at 3.23 to 3.51 Å. Er has 8 S at 2.72 to 3.00 Å. P1 and P2 have 4 S at 2.00 to 2.08 Å. S1 and S3 have 1 P at 2.05 to 2.06 Å, 2 Er at 2.78 to 3.00 Å and 1 Ba at 3.30 to 3.35 Å. S2 and S6 have 1 P at 2.00 to 2.05 Å, 1 Er at 2.72 to 2.89 Å and 1 Ba at 3.26 to 3.38 Å. S4 has 1 P at 2.07 Å and 3 Ba (1 at 3.26, 1 at 3.28 and 1 at 3.31 Å). S5 has 1 P at 2.01 Å and 2 Ba at 3.25 and 3.39 Å. S7 and S8 have 1 P at 2.02 to 2.08 Å, 1 Er at 2.75 to 2.81 Å and 2 Ba at 3.23 to 3.51 Å. The shortest Ba–P distance is 3.83 Å.", "Formation energy: −1.392 eV per atom, from bcc Ba (space group Im-3m), hcp Er (space group P6_3/mmc; taken without spin, though weak 5d moments would lower it by about 20 meV per atom), black P (space group Cmce; measured enthalpies usually start from red P or else from white P, which lies higher) and orthorhombic S₈ (space group Fddd).", "Magnetism: no moments survive from a start with parallel spins. Er's 4f moment is left out, since its 4f electrons are held in the core.", "Band gap (r²SCAN+rVV10): 2.69 eV, indirect, from Γ to a point near k = (0.04, 0.21, 0.22). At their nearest, the two edges' k-points lie 0.17 Å⁻¹ apart. The least direct gap is 2.70 eV, at a point near k = (0, 0, 0.17). Here k is in the reciprocal axes of the conventional cell."]}, "run_times": {"this_calculation": ["The learned potential PET-OMat, first guess at the structure, which DFT may not use (100 atoms): 16 s on 4 vCPUs (AMD EPYC).", "Our DFT code, r²SCAN+rVV10 single point, 2 runs (100 atoms): 81 s (18 k-points) and 3.5 min (4 k-points, spin-polarised) on 16 vCPUs (Intel Xeon).", "Our DFT code, r²SCAN+rVV10 relaxation (100 atoms, 4 k-points, 6 steps): 90 s on 16 vCPUs (Intel Xeon).", "Our DFT code, r²SCAN+rVV10 single point with band energies, 3 runs (100 atoms, 4 k-points): from 2.2 min (bands at 20 k-points) to 15 min (bands at 36 k-points) on 16 vCPUs (Intel Xeon), summing to 20 min.", "Together these used 7.2 vCPU-hours."]}}